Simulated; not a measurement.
{"formula": "C10H12Nd2O14", "space_group": "P-1", "property": "effective masses", "method": {"name": "r²SCAN+rVV10 without spin–orbit coupling or phonons, as the bare bands' conductivity masses, averaged over each edge's carriers at 300 K", "program": "Our DFT code and BoltzTraP2 26.3.1"}, "notes": ["A carrier's mass is the harmonic mean over directions.", "The distance to the next band is the least at one k-point, among the states within 0.1 eV of the edge.", "A density-of-states mass gives the effective density of states at 300 K, and can lie under the conductivity mass where a band isn't parabolic.", "Real 4f levels, which are left out, can lie within the gap, and then take the place of a band edge.", "Values are capped at 50 mₑ. A heavier mass is only rough, and the interpolation's noise can make it far too light.", "Coordinates of k are in the reciprocal axes of the conventional cell.", "The remaining notes are on the crystal's structure and ground state.", "Nd is calculated as trivalent, with its 4f electrons held in the core, so their moment and levels are left out. Its PAW file is pslibrary's, regenerated with an added f projector that was set by agreement with VASP.", "The gap in r²SCAN+rVV10 is usually too narrow, but the 4f levels that are left out, above all Pr's and Tb's, can really lie inside a wide gap, and make the real one narrower still."], "caution": "Some of these results are doubtful; see the notes after them.", "values": {"electron_mass_mₑ": 36, "electron_masses_by_direction_mₑ": {"at 5° from [1−1−1]": 22, "at 22° from [111]": 37, "at 11° from [01−1]": "over 50"}, "electron_density_of_states_mass_mₑ": 18, "effective_density_of_conduction_states_at_300_K_per_cm3": 2e+21, "conduction_bottom_at": "zone-boundary point k = (0.5, 0, 0)", "distance_to_the_next_conduction_band_eV": 0.96, "hole_mass_mₑ": 5.9, "hole_masses_by_direction_mₑ": {"at 17° from a": 2.7, "at 20° from [110]": 7.1, "normal to the ab plane": "over 50"}, "hole_density_of_states_mass_mₑ": 7.3, "effective_density_of_valence_states_at_300_K_per_cm3": 5e+20, "valence_top_at": "zone-boundary point k = (0.5, 0, −0.5)", "distance_to_the_next_valence_band_eV": 0.34}, "structure": {"cell": {"a": 6.852, "b": 7.363, "c": 7.971, "alpha": 102.09, "beta": 104.39, "gamma": 100.54}, "sites": [["Nd", "2i", 0.0382, 0.1006, 0.282], ["H", "2i", 0.2017, 0.4784, 0.0433], ["H", "2i", 0.3302, 0.6504, 0.9571], ["H", "2i", 0.3817, 0.1438, 0.1047], ["H", "2i", 0.4439, 0.6679, 0.3595], ["H", "2i", 0.4501, 0.4671, 0.782], ["H", "2i", 0.5278, 0.2181, 0.302], ["C", "2i", 0.1187, 0.5384, 0.5225], ["C", "2i", 0.152, 0.7535, 0.1219], ["C", "2i", 0.2918, 0.6271, 0.0769], ["C", "2i", 0.3427, 0.1735, 0.7431], ["C", "2i", 0.484, 0.6577, 0.2345], ["O", "2i", 0.0564, 0.8248, 1.0023], ["O", "2i", 0.1308, 0.789, 0.2759], ["O", "2i", 0.1981, 0.6996, 0.6362], ["O", "2i", 0.2062, 0.0999, 0.5904], ["O", "2i", 0.2135, 0.4356, 0.4457], ["O", "2i", 0.3231, 0.1079, 0.8737], ["O", "2i", 0.3816, 0.1627, 0.23]], "relaxed_in": "r²SCAN+rVV10", "starting_structure": "a measured one from the Crystallography Open Database"}, "ground_state": {"method": "r²SCAN+rVV10", "program": "our DFT code", "energy_above_hull_meV_per_atom": 89, "magnetic_order_without_4f_moments": "none"}, "notes_on_the_results": {"notes": ["Electrons, whose edge lies at the zone-boundary point k = (0.5, 0, 0): 21.9 mₑ at 5° from [1−1−1], 37.3 at 22° from [111] and 98 at 11° from [01−1], with a harmonic mean of 36.3. Their density-of-states mass, with all bands and valleys, is 18.2 mₑ. At the edge's own wavevector, the next band lies 1.28 eV higher. Among the states within 0.1 eV of the edge, that vertical distance falls to about 0.96 eV.", "The valence band comes within 0.02 eV of its top at the zone-boundary point k = (0.5, 0, 0) too.", "Holes, whose edge lies at the zone-boundary point k = (0.5, 0, −0.5): 2.73 mₑ at 17° from a, 7.06 at 20° from [110] and 550 normal to the ab plane, with a harmonic mean of 5.89. Their band comes within 0.02 eV of that edge at the zone-boundary point k = (0.5, 0, 0), where the gap counts as direct. Their density-of-states mass, with all bands and valleys, is 7.32 mₑ. At the edge's own wavevector, the next band lies 0.51 eV lower. Among the states within 0.1 eV of the edge, that vertical distance falls to about 0.34 eV."], "on_the_method": {"known_error": "We have no test on bands as narrow as its electrons' and holes', whose masses depend strongly on the functional, and whose real carriers often hop as small polarons."}}, "run_times": {"this_property": ["Our DFT code, r²SCAN+rVV10 single point with band energies, 5 runs (38 atoms, 36 k-points): from 9 s (bands at 1 k-point) to 55 s (bands at 320 k-points) on 16 vCPUs, summing to 2.1 min.", "BoltzTraP2, band interpolation and Boltzmann transport (38 atoms, 4 bands, 331 irreducible k-points): 2 s on 4 vCPUs (AMD EPYC).", "Together these used 34 vCPU-minutes."]}}